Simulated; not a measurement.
{"formula": "CrMnAs", "space_group": "P4/nmm", "property": "magnetic ground state among collinear orders", "method": {"name": "r²SCAN", "program": "dft", "known_error": "On metals of V to Ni other than oxides and halides in our tests, it told rightly whether a magnet has a net moment or is an antiferromagnet in 82 of 96, made strong magnets' net moments 14% too large on average, and gave moments to 13 of 22 that have no magnetic order."}, "notes": ["The moments are spins alone, and a site's is that within a sphere whose radius is about 0.4 of its atom's shortest bond.", "r²SCAN puts the magnetic metals Cr, Fe and Co too low in energy beside many of their compounds, so one that has been made can seem unstable, most of all where that element is among its competing phases.", "r²SCAN can give a metal moments that are too large, or that the real one lacks, and can choose the wrong order.", "r²SCAN's large moments on Cr or Mn made several metals' volumes over 5% too large in our tests."], "caution": "Some of these results are doubtful; see the notes after them.", "structure": {"origin_choice": 2, "cell": {"a": 3.883, "c": 6.407}, "sites": [["Cr", "2a", 0.75, 0.25, 0], ["Mn", "2c", 0.25, 0.25, 0.3387], ["As", "2c", 0.25, 0.25, 0.733]], "relaxed_in": "r²SCAN", "starting_structure": "a calculated one from the Open Quantum Materials Database"}, "values": {"magnetic_order": "antiferromagnetic", "kind_of_order_is_decided_in_this_method": true, "net_moment_μB_per_formula_unit": 0.0, "site_moments_μB": {"Cr": [3.13, -3.13], "Mn": [4.0, -4.0], "As": [0.03, -0.03]}, "list_of_orders": [{"order": "the ground state's order (spins opposed in all of the Cr–Cr pairs at 2.75 Å, half of the Cr–Mn pairs at 2.91 Å and all of the Mn–Mn pairs at 3.44 Å)", "energy_meV_per_magnetic_atom": -268}, {"order": "spins opposed in all of the Cr–Cr pairs at 2.75 Å, half of the Cr–Mn pairs at 2.91 Å and none of the Mn–Mn pairs at 3.44 Å", "energy_meV_per_magnetic_atom": -221}, {"order": "Cr opposed to Mn (spins opposed in none of the Cr–Cr pairs at 2.75 Å, all of the Cr–Mn pairs at 2.91 Å and none of the Mn–Mn pairs at 3.44 Å)", "energy_meV_per_magnetic_atom": -165}, {"order": "parallel spins (2.4 μB on Cr)", "energy_meV_per_magnetic_atom": 0}]}, "ground_state": {"method": "r²SCAN", "program": "dft", "energy_above_hull_meV_per_atom": 20}, "notes_on_the_results": {"notes": ["By their coarse meshes of k-points, the list's energies can be several meV off.", "Spins are opposed in all of the Cr–Cr pairs at 2.75 Å and in half of the Cr–Mn pairs at 2.91 Å. The spins form alternating (100) layers, 1.9 Å apart.", "This is the lowest state found from 23 collinear starts. The list's distances and energies, per Cr or Mn atom, are from rougher runs with fewer k-points, on one structure close to the final one. With the two compared states relaxed and with the full k-points, this state lies 234 meV per Cr or Mn atom below parallel spins. The list leaves out further states, from −163 up.", "In its magnetic order, a distortion strains the crystal by up to 0.5% and shifts atoms by up to 0.05 Å, which is averaged out in the structure that is given."]}}